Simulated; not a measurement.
{"property": "adsorption energy", "adsorbate": "acetone", "adsorbate_name": "acetone", "adsorbate_formula": "C3H6O", "surface": "α-quartz SiO₂(0001) with 9.7 geminal silanols per nm²", "series": ["Adsorption of acetone on hydroxylated SiO₂, changing its form and face"], "definition": "The energy of the slab with one adsorbate, less those of the relaxed clean slab and the free adsorbate, so that a negative one means binding. It has no zero-point, thermal or spin–orbit term.", "method": "Plane-wave PAW DFT, with a dipole correction and Gaussian smearing of 0.01 eV, extrapolated to none. r²SCAN+rVV10 relaxed the slabs at a cutoff of 570 eV with the Γ point. rev-vdW-DF2, RPBE-D3, HSE06-D3 and ωB97M-V are self-consistent single points on those structures, at 510 eV (570 for ωB97M-V). D3 is the dftd3 library's, with zero damping for RPBE and Becke–Johnson damping for HSE06. The free adsorbate is in a box, at Γ, relaxed from a conformer that the learned potential OrbMol chose. The DFT code's cutoffs are the middle of a smooth edge, and its single points have its search for lower electronic states. The slab's runs have no spin, and that with the adsorbate was tested for a magnetic state.", "slab": "The slab was cut from the bulk crystal, with five planes of Si. Its lowest layers are held at the bulk's places, and their cut bonds are capped with OH. Its top was annealed with the learned potential PET-MAD-S 1.6, and r²SCAN+rVV10 then chose among several forms. Its cell has 35 Si, 84 O and 28 H, and one adsorbate on one side, which is 0.70 per nm².", "search": "The learned potential PET-MAD with D3 and another learned potential proposed poses from 240 starts and 48 further moves. DFT took a few steps in 12 trials, and went on to relax 5. The search was for the whole molecule, and didn't look for its reactions, whose products may lie much lower. Starts were put in contact, so a barrier may lie between the gas and a structure here.", "known_errors": "Against 14 measured energies of small molecules on hydroxylated silica, r²SCAN+rVV10 failed our check. It missed them by 0.51 eV on average (95% of their mean), mostly binding too strongly, and changes between like cases by 0.30 eV (326%). The other methods' errors in the energies were 83% in rev-vdW-DF2, 78% in RPBE-D3, 101% in HSE06-D3 and 93% in ωB97M-V. All but one of those cases set a powder against the best site of a small patch of glass, which has deep hollows and strained Si. They leave out additions across a Si–O bond, by a rule made after the first results. On quartz, the one crystal, r²SCAN+rVV10's error was 5%. In 76 adsorptions of molecules on silicon and, less often, its oxide and nitride, mostly weak ones, the mean differences from our values corrected to CCSD(T) were 8% (0.05 eV) for r²SCAN+rVV10, 10% for rev-vdW-DF2, 12% for ωB97M-V, 15% for RPBE-D3 and 17% for HSE06-D3. In 70 random cases, two searches that were at least as thorough as this one differed by over 0.05 eV in five (by up to 1.2 eV, or about 50%), and in a sixth only one of them found a minimum with the molecule whole. So a lower structure is missed in a few per cent or more. In 25 cases, 1.3 to 2 times the area moved the energy by 0.02 eV on average (1%), and 0.19 at most. In 27 cases on nine crystalline faces, a slab half as thick again moved it by 0.01 eV on average (1%) and 0.08 at most, but on rutile TiO₂(110) the thickness moved it by up to 0.3 eV (12%).", "adsorption_energy_eV": {"r²SCAN+rVV10": -0.59, "rev-vdW-DF2": -0.54, "RPBE-D3": -0.44, "HSE06-D3": -0.56, "ωB97M-V": -0.54}, "agreement": "The 5 functionals agree on the sign. They span 0.15 eV, or 25% of r²SCAN+rVV10's value.", "log10_of_the_desorption_rate_per_s": {"about": "Only an estimate, which takes the binding energy for the barrier. Its prefactor of 1e16 per second is assumed, and could be off by two or three powers of ten. Each 0.1 eV of error in the energy is about another, and r²SCAN+rVV10 mostly binds too strongly, so the true rate is probably higher, and may lie outside the range. A reaction may come first.", "150 °C": {"r²SCAN+rVV10": 9, "range_over_the_functionals": [9, 11]}, "300 °C": {"r²SCAN+rVV10": 11, "range_over_the_functionals": [11, 12]}}, "in_r²SCAN+rVV10": {"geometry": {"about": "A bond here is a distance within 0.4 Å of the sum of two covalent radii, or 0.3 Å with H.", "binding": "No atom of it is within bonding distance of the surface. It accepts 1 hydrogen bond.", "hydrogen_bonds_ang": [{"surface O–H···O": 1.59}], "height_of_its_lowest_O_over_the_outermost_O_ang": 2.02, "its_most_changed_bonds_free_and_adsorbed_ang": {"C–C": [[1.509, 1.495], [1.509, 1.499]], "C–O": [[1.21, 1.222]]}, "largest_move_in_the_slab_but_for_H_ang": {"O": 0.32}, "shortest_distance_to_its_periodic_images_ang": 9.08}, "parts_of_the_energy_eV": {"straining_the_slab": 0.27, "straining_the_adsorbate": 0.02, "joining_the_two_in_those_shapes": -0.88}, "rVV10's_term_within_the_whole_eV": -0.2, "bader_charges_e": {"net_on_the_adsorbate's_atoms": 0.05, "at_its_closest_bonds_before_and_after": {"surface H (which had bonds to 1 O)": [0.64, 0.66], "adsorbate O (which had bonds to 1 C)": [-1.19, -1.21]}}, "dipole_of_the_free_adsorbate_debye": 3.07, "shift_of_the_vacuum_level_on_adsorption_eV": -0.63, "other_relaxed_structures": [{"binding": "No atom of it is within bonding distance of the surface, and it has no ordinary hydrogen bond.", "energy_from_the_same_zero_eV": -0.51}, {"binding": "It has become C3H7O2 (with OH from the slab, bonded to the surface's Si). Within the slab 1 Si–O bond opened.", "energy_from_the_same_zero_eV": -0.6}], "structure": {"about": "In Å, from the slab's nearest atom, with z along the outward normal.", "cell_ang": [[12.878, 0.0, 0.0], [-6.439, 11.153, 0.0], [0.0, 0.0, 30.0]], "adsorbate": ["C -2.02 1.23 1.52", "C -1.86 -0.26 1.53", "C -2.95 -1.06 2.17", "O -0.87 -0.81 1.06", "H -3.05 1.52 1.32", "H -1.76 1.61 2.51", "H -1.35 1.69 0.79", "H -3.19 -0.65 3.15", "H -2.67 -2.10 2.24", "H -3.85 -0.96 1.56"], "nearest_atoms_of_the_slab": ["H 0.00 0.00 0.00", "O 0.53 0.43 -0.73", "O -4.42 2.06 -0.90", "H -3.33 -1.13 -1.06", "H 0.69 2.11 -0.92", "O -3.00 -0.21 -1.06", "O -3.50 -2.87 -0.85", "H -5.37 1.87 -0.90", "O -2.22 1.90 -2.33", "Si -3.52 1.07 -1.86", "H -4.45 -3.09 -0.90", "O 1.02 3.02 -1.09", "H -4.02 3.73 -0.99", "Si 1.26 -0.53 -1.81", "H 1.55 -2.67 -0.96", "H -1.63 4.96 -0.87", "O 1.98 -1.82 -1.15", "O -0.67 5.14 -0.83"]}}, "orbital_levels_from_the_vacuum_eV": {"about": "A thin slab's edges differ from a thick crystal's, and may be those of either face. An empty level within 1.2 eV of the vacuum is left out.", "r²SCAN+rVV10": {"clean_slab_over_the_whole_zone": {"highest_filled": -8.37, "lowest_empty": -1.91}, "free_adsorbate": {"highest_filled": -5.9, "lowest_empty": -1.28}, "with_the_adsorbate_on_the_mesh": {"highest_filled": -6.63, "lowest_empty": -1.72, "shares_of_those_on_the_adsorbate": [0.91, 0.94]}}, "HSE06": {"clean_slab_over_the_whole_zone": {"highest_filled": -9.29, "lowest_empty": -1.64}, "free_adsorbate": {"highest_filled": -6.85}, "with_the_adsorbate_on_the_mesh": {"highest_filled": -7.51, "lowest_empty": -1.23, "shares_of_those_on_the_adsorbate": [0.91, 0.91]}}}, "runs_below": "They are those on the slab with its adsorbate, and any that ran out of memory. The references' had like inputs, and are left out with their warnings. The first steps were stopped after six on purpose, which the DFT code can call a failure.", "run_times": ["relaxations with a learned potential, and not DFT (157 atoms): 39 s on one shared H100.", "search for poses with the learned potential PET-MAD-S 1.6.0 and D3 (157 atoms): 1,604 s on 16 vCPUs (Intel Xeon).", "r²SCAN+rVV10 first steps from several poses in the DFT code, 4 runs (157 atoms): 147 to 912 s each on 8 vCPUs (AMD EPYC, Intel Xeon).", "r²SCAN+rVV10 relaxation, 5 runs (157 atoms): 34 to 331 s each on 8 vCPUs (AMD EPYC).", "r²SCAN+rVV10 single point, 4 runs (157 atoms): 94 to 198 s each on 8 vCPUs (AMD EPYC, Intel Xeon).", "rev-vdW-DF2 and RPBE single points (157 atoms): 31 s on 8 vCPUs (AMD EPYC).", "HSE06 single point (157 atoms): 302 s on 8 vCPUs (AMD EPYC).", "ωB97M-V single point (157 atoms): 875 s on 8 vCPUs (AMD EPYC)."]}